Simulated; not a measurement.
{"formula": "Cr2SiO4", "space_group": "Fddd", "property": "the elastic constants, and the bulk, shear and Young's moduli, in a hybrid", "method": {"name": "small strains in a hybrid, starting from the crystal as relaxed in B3LYP", "program": "dft", "run_in": "B3LYP", "as_run": ["The DFT code strained the relaxed crystal in B3LYP. Its stresses aren't corrected for its coarse k-mesh, since we make no such correction for a magnetic insulator."], "by_quantity": ["bulk modulus: B3LYP, Hill's mean"], "in_general": "The crystal is strained slightly along each independent direction, in the hybrid that relaxed it and its own magnetic order. Each cell's atoms are relaxed on a coarse k-mesh, and r²SCAN's change of stress on a fine one corrects for that, except in a magnetic or correlated insulator, or where a strain nearly closes r²SCAN's gap. The moduli are Hill's means at 0 K. The DFT code relaxes the crystal and each strained cell's atoms, and gives the stresses. Our own scripts combine them and fit the constants."}, "notes": ["The DFT code strained the relaxed crystal in B3LYP. Its stresses aren't corrected for its coarse k-mesh, since we make no such correction for a magnetic insulator."], "caution": "Some of these results are doubtful; see the notes after them.", "values": {"bulk_modulus_in_GPa": 91, "shear_modulus_in_GPa": 58, "Young's_modulus_in_GPa": 143}, "structure": {"origin_choice": 2, "cell": {"a": 5.703, "b": 10.274, "c": 11.166}, "sites": [["Cr", "16f", 0.125, 0.4903, 0.125], ["Si", "8a", 0.125, 0.125, 0.125], ["O", "32h", 0.0464, 0.2777, 0.451]], "relaxed_in": "B3LYP", "starting_structure": "a measured one from the Crystallography Open Database"}, "notes_on_the_results": {"notes": ["Elastic constants in GPa (atoms relaxed under strains of about 1%, x along a and y in the plane of a and b): C₁₁ = 304, C₁₂ = 48.7, C₁₃ = 137, C₂₂ = 49.5, C₂₃ = 44.8, C₃₃ = 370, C₄₄ = 37.5, C₅₅ = 94.4, C₆₆ = 51.2.", "A polycrystal, by Hill's mean: bulk modulus 90.6 GPa, shear modulus 57.7 GPa, Young's modulus 143 GPa, Poisson's ratio 0.24. The crystal is so anisotropic that the mean is only a rough guide, since Reuss's and Voigt's bounds put the bulk modulus between 49.5 and 132 GPa and the shear modulus between 46.0 and 69.5 GPa."]}, "run_times": {"this_calculation": ["B3LYP relaxation in a fixed cell for the elastic constants, 7 runs (14 atoms, 45 k-points, spin-polarised): from 41 s (5 steps) to 2.6 min (7 steps) on 16 vCPUs, summing to 8.6 min."]}}